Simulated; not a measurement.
{"formula": "Pd2Si", "space_group": "P-62m", "property": "relaxed structure and ground state", "method": {"name": "r²SCAN", "program": "ABINIT 10.8.3", "in_general": "The crystal is relaxed with density functional theory in ABINIT, a plane-wave PAW code, using r²SCAN, a meta-GGA functional, with spin. DFT starts from a learned potential's guess (PET-MAD or PET-OMat) where that lies near the starting structure, and from the starting structure too where the guess goes far. A few collinear magnetic orders are tried wherever a moment survives, and the relaxation keeps the starting symmetry unless such an order lowers it. All this is at 0 K, for perfectly ordered crystals, without zero-point energy, spin–orbit coupling, a Hubbard U or long-range dispersion forces. ABINIT's PAW files are the JTH set, which was made with PBE."}, "structure": {"cell": {"a": 6.472, "c": 3.522}, "sites": [["Pd", "3f", 0.3938, 0, 0], ["Pd", "3g", 0.7355, 0, 0.5], ["Si", "1a", 0, 0, 0], ["Si", "2d", "1/3", "2/3", 0.5]], "relaxed_in": "r²SCAN", "starting_structure": "a measured one from the Crystallography Open Database", "before_relaxation": {"space_group": "P-62m", "cell": {"a": 6.496, "c": 3.433}, "sites": [["Pd", "3f", 0.3938, 0, 0], ["Pd", "3g", 0.7364, 0, 0.5], ["Si", "1a", 0, 0, 0], ["Si", "2d", "1/3", "2/3", 0.5]]}}, "values": {"volume_Å3_per_atom": 14.2, "density_g_per_cm3": 9.39, "formation_energy_eV_per_atom": -0.668, "band_gap_eV": 0.0, "magnetic_order": "none"}, "measured": ["Measured at an unlisted temperature: a = 6.496 Å and c = 3.433 Å (Acta Chemica Scandinavica 20, 2381, 1966; COD 9017376). The relaxed volume is 1.8% larger. In the measured cell, the relaxed fractional coordinates put every atom within 0.01 Å of its measured place."], "notes_on_the_results": {"notes": ["Relaxed Pd₂Si: space group P-62m, 9 atoms in the primitive cell, 14.20 Å³ per atom, 9.39 g/cm³", "Neighbours: Pd1 has 5 Si (1 at 2.55 and 4 at 2.66 Å) and 6 Pd (2 at 2.83 and 4 at 2.86 Å). Pd2 has 4 Si (2 at 2.41 and 2 at 2.46 Å) and 8 Pd (2 at 2.83, 4 at 2.86 and 2 at 2.96 Å) [distorted cuboctahedron]. Si1 has 9 Pd (6 at 2.46 and 3 at 2.55 Å) [tricapped trigonal prism]. Si2 has 9 Pd (3 at 2.41 and 6 at 2.66 Å). The shortest Si–Si distance is 3.52 Å.", "Formation energy: −0.668 eV per atom, from fcc Pd (space group Fm-3m, ferromagnetic in r²SCAN, unlike the real metal; the moments lower it by about 10 meV per atom) and Si (space group Fd-3m).", "Magnetism: no moments. No lower state came from starting with parallel spins.", "Band gap (r²SCAN): none, so it is a metal. Its electrons could fill whole bands, but these overlap the next by at least 1.79 eV. The density of states at the Fermi level, averaged over about 0.1 eV, is 0.20 per eV per atom."]}, "run_times": {"this_calculation": ["ABINIT, r²SCAN single point, 4 runs (9 atoms): from 2.5 min (225 k-points, light settings) to 4.8 min (432 k-points) on 16 vCPUs, summing to 15 min.", "The learned potential PET-OMat, finite-difference Hessian to precondition DFT's relaxation, 2 runs (9 atoms): 10 to 12 s each on 4 vCPUs (AMD EPYC).", "ABINIT, r²SCAN relaxation, 2 runs (9 atoms, 3 steps): 6.5 min (225 k-points) and 16 min (432 k-points) on 16 vCPUs (AMD EPYC).", "ABINIT, r²SCAN single point with band energies (9 atoms, 396 k-points, bands at 98 k-points): 5.8 min on 16 vCPUs (AMD EPYC).", "Together these used 12 vCPU-hours."]}}